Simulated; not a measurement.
{"material": "amorphous La₂O₃", "defect": "Co in place of La", "method": "These results are calculated by density functional theory, in the hybrid HSE06 unless a key names another functional. The film is modelled by 6 periodic cells, with no surface, which were chosen from 9 for a low energy and a wide gap. First the learned potential PET-MAD-S 1.6 quenched them from the melt at about 400 K/ps, with springs to keep hot anions from pairing. r²SCAN then aged each by keeping whichever of over 100 local disturbances lowered it, and r²SCAN+rVV10 relaxed it to zero stress. Plain r²SCAN then relaxed its atoms once more. Each site is a random La atom of a cell. The film only relaxes about the defect, and isn't melted or annealed with it, so an impurity that was there during growth may be bonded otherwise. Our plane-wave PAW DFT code relaxed each charge at fixed volume and spin, first in r²SCAN (500 eV) from distorted starts and from the neighbouring charges' structures, and then in HSE06 (450 eV) from the best of those, at Γ. Spin–orbit coupling and zero-point motion are left out. Charged cells have Kumagai and Oba's correction, and vertical levels that of Gake et al., both in our own code, with the film's dielectric constants from perturbation theory in r²SCAN, at Γ in one to three of its cells.", "known_error": "In our tests, mostly on vacancies, H and main-group guests in oxides and nitrides, a site's thermodynamic level in HSE06 moved by 0.05 eV in VASP at the same structures (root mean square), by 0.2 in a cell four times as large, and by 0.2 with 60% more starts, which moved a mean of six sites by 0.1. Most hardly moved, and a few by 1 eV or more. Those starts moved HSE06's vertical levels by 0.4 eV, and formation energies in both HSE06 and r²SCAN by 0.2, apart from two sites in Si₃N₄. Where we compared them, HSE06's gaps of such cells lay from about 1.5 eV under measured ones (SiO₂ and AlN) to about 1 over (Nb₂O₅), so whether a level near an edge is in a real film's gap isn't settled.", "check_against_measurements": "In HSE06, eleven vertical levels in amorphous oxides were 0.9 eV from measured absorption, photoemission and detrapping energies (root mean square), which misses our bar of 0.6, though an absorption also has the attraction that these leave out. The error in a change was 1.2 eV, against 2.1 for predicting none. HSE06's thermodynamic levels in two silicate glasses failed against redox potentials in melts: under 80% of pairs were in order, and changes were worse than predicting none. A melt compensates each charge and these cells don't, and the errors follow the defect's charge, by about 1 eV for each unit.", "definitions": "A level is the Fermi level at which two relaxed charges are equal in energy, whatever barrier lies between them. A vertical level keeps the atoms of its first charge, and has no attraction between electron and hole. Each method's edges are its own highest filled and lowest empty levels of the same cell with nothing added. They can be tail states, and they and the film's own traps can lie on the miscoordinated atoms that a fast quench leaves. U is the level at which a charge gains an electron less that at which it loses one. It is given only at sites where every carrier is on or beside the defect, and the spin on the Co changes in both steps with no bond between anions made or broken, so its mean needn't be the difference of the mean levels. A carrier counts as spread if under about half of it lies in a sphere of 15 atoms' volume. So small a cell can't hold a shallow, hydrogen-like state. A state with no unpaired electron is spin-restricted. Each method has its own state of each charge, which is the lowest that it found, except that one with a spread carrier has to be 0.7 eV lower to count, and one with a carrier trapped elsewhere 0.5 eV. Charges that weren't tried can be lower, as the film itself can trap further carriers. A bond is any contact within 0.45 Å of the covalent radii's sum that no third atom bridges at over 80°. Formation energies have the Fermi level at the method's own valence edge, and exchange atoms with fcc Co and double hcp La. They leave out what the glass itself gained, where undoing the defect shows a gain. If the Co held all the change, its formal valence would be the charge plus 3. An atom's spin or share is that in its Voronoi cell.", "charges_tried": ["+1", "0", "−1", "−2"], "site": "6 of 6", "place_angstrom": [1.03, 3.37, 10.28], "bonds_of_the_La_that_was_there_in_r2scan": "O at 2.29, O at 2.39, O at 2.44, O at 2.45, O at 2.67, O at 2.98, O at 3.16 Å", "the_host_cells_atoms_by_number_of_bonds_in_r2scan": {"La": {"5": 3, "6": 23, "7": 14, "8": 2}, "O": {"3": 3, "4": 44, "5": 16}}, "structure_before_relaxing_made_from_the_r2scan_host": {"lattice_angstrom": [[11.763, 0.133, 0.508], [0.148, 12.619, -0.641], [0.507, -0.644, 12.442]], "positions_angstrom": {"La1": [4.9, 6.65, 0.11], "La2": [3.25, 6.05, 3.95], "La3": [11.26, 0.66, 9.32], "La4": [10.27, 8.8, 2.62], "La5": [2.39, 3.33, 6.77], "La6": [8.41, 4.09, 10.87], "La7": [2.24, -0.14, 11.68], "La8": [8.56, 5.63, 2.0], "La9": [11.44, 1.19, 5.77], "La10": [11.15, 10.33, 11.17], "La11": [7.39, 9.09, 0.15], "La12": [10.57, 4.49, 8.13], "La13": [5.77, 4.69, 7.75], "La14": [5.37, 11.52, 13.13], "La15": [9.02, 0.75, 11.76], "La16": [5.88, 3.0, 1.33], "La17": [10.83, 2.67, 1.48], "La18": [8.22, 11.24, 5.18], "La19": [4.63, 0.29, 8.05], "La20": [3.09, 0.0, 4.68], "La21": [10.42, 10.08, 7.62], "La22": [5.29, 2.91, 4.64], "La23": [7.67, 7.21, 9.2], "La24": [2.41, 2.78, 2.23], "La25": [2.46, 9.59, 0.31], "La26": [1.73, 9.49, 4.25], "La27": [8.2, 12.56, 1.99], "La28": [4.46, 2.84, 10.71], "La29": [0.79, 7.15, 7.1], "La30": [11.17, 6.83, 11.3], "La31": [8.42, 7.64, 5.76], "La32": [7.15, 10.84, 9.11], "La33": [8.69, 2.94, 4.54], "La34": [11.38, 5.59, 4.7], "La35": [5.13, 8.79, 6.54], "La36": [3.19, 6.36, 9.71], "La37": [1.31, 6.09, 0.81], "La38": [11.7, 11.97, 2.15], "La39": [7.97, 1.79, 7.76], "La40": [2.54, 10.24, 7.99], "La41": [5.28, 9.07, 2.79], "O42": [1.47, 4.91, 2.9], "O43": [10.33, 1.34, 3.71], "O44": [7.55, 0.8, 4.77], "O45": [3.27, 7.17, 1.8], "O46": [4.41, 1.22, 3.04], "O47": [1.11, 7.24, 4.57], "O48": [9.79, 9.48, 5.41], "O49": [9.73, 9.42, 0.28], "O50": [0.74, 4.85, 6.16], "O51": [6.69, 0.79, 0.65], "O52": [1.86, 7.25, 11.5], "O53": [3.02, 7.94, 7.86], "O54": [6.02, 2.31, 9.01], "O55": [9.95, 2.95, 6.5], "O56": [3.56, 10.74, 2.41], "O57": [0.97, 1.09, 1.41], "O58": [6.95, 3.37, 6.25], "O59": [11.13, 8.57, 9.47], "O60": [6.77, 7.31, 1.73], "O61": [8.06, 9.31, 7.71], "O62": [3.36, 11.28, 6.01], "O63": [6.32, 3.8, 12.03], "O64": [1.75, 2.03, 4.67], "O65": [10.68, 6.77, 1.2], "O66": [4.11, 1.57, 6.24], "O67": [8.5, 3.43, 0.53], "O68": [10.13, 4.22, 3.13], "O69": [8.18, 4.81, 8.68], "O70": [12.67, 11.51, 9.62], "O71": [6.72, 9.39, 4.86], "O72": [3.74, 2.07, 0.28], "O73": [3.93, 10.87, 11.56], "O74": [0.88, 9.51, 6.49], "O75": [3.46, 4.86, 11.63], "O76": [0.66, 9.4, 2.09], "O77": [10.22, 12.44, 6.68], "O78": [3.91, 8.33, 4.59], "O79": [7.13, 3.88, 3.13], "O80": [4.99, 10.53, 8.24], "O81": [4.28, 4.15, 2.76], "O82": [9.38, 6.87, 3.82], "O83": [7.45, 9.13, 10.51], "O84": [1.0, 11.84, 3.81], "O85": [10.2, 6.61, 6.96], "O86": [9.74, 0.25, 0.97], "O87": [6.65, 10.83, 1.75], "O88": [8.63, 6.46, 11.32], "O89": [9.62, 11.54, 9.63], "O90": [4.85, 8.98, 0.29], "O91": [0.86, 3.81, 0.19], "O92": [3.5, 4.12, 8.79], "O93": [6.42, 6.92, 7.04], "O94": [0.72, 11.12, -0.45], "O95": [9.54, 11.03, 2.99], "O96": [9.22, 2.01, 9.71], "O97": [11.63, 1.48, 11.48], "O98": [3.16, 1.04, 9.76], "O99": [0.98, 5.73, 9.03], "O100": [10.74, 4.51, 10.67], "O101": [6.94, -0.33, 7.74], "O102": [5.66, 6.17, 9.94], "O103": [4.16, 4.63, 5.79], "O104": [12.28, 2.61, 8.56], "Co105": [1.03, 3.37, 10.28]}}, "gap_in_hse06_ev": 4.62, "gap_in_r2scan_ev": 3.64, "levels": [{"charges": "+1/0", "above_valence_edge_in_hse06_ev": 0.63, "below_conduction_edge_in_hse06_ev": 4.0, "above_valence_edge_in_r2scan_ev": 0.47}, {"charges": "0/−1", "above_valence_edge_in_hse06_ev": 1.85, "below_conduction_edge_in_hse06_ev": 2.78, "above_valence_edge_in_r2scan_ev": 1.29}, {"charges": "−1/−2", "above_valence_edge_in_hse06_ev": 3.3, "below_conduction_edge_in_hse06_ev": 1.32, "above_valence_edge_in_r2scan_ev": 2.4}], "vertical_levels": [{"from_charge": "+1", "to_charge": "0", "above_valence_edge_in_hse06_ev": 1.81, "below_conduction_edge_in_hse06_ev": 2.82}, {"from_charge": "0", "to_charge": "−1", "above_valence_edge_in_hse06_ev": 3.14, "below_conduction_edge_in_hse06_ev": 1.49}, {"from_charge": "−1", "to_charge": "0", "above_valence_edge_in_hse06_ev": 0.64, "below_conduction_edge_in_hse06_ev": 3.98}, {"from_charge": "−1", "to_charge": "−2", "above_valence_edge_in_hse06_ev": 4.51, "below_conduction_edge_in_hse06_ev": 0.11}, {"from_charge": "−2", "to_charge": "−1", "above_valence_edge_in_hse06_ev": 1.6, "below_conduction_edge_in_hse06_ev": 3.02}], "u_by_charge_in_hse06_ev": {"0": 1.22, "−1": 1.46}, "gained_by_the_glass_itself_in_r2scan_ev": 0.03, "states_in_hse06": [{"charge": "+1", "unpaired_electrons": 5, "carriers": "on or beside the defect", "lowest_of_the_charges_tried_at_fermi_levels": "below 0.63 eV", "formation_energy_in_r2scan_ev": 5.35, "correction_included_in_hse06_ev": -0.04, "bonds_of_the_added_Co": "O at 1.73, O at 1.77, O at 1.82, O at 1.83 Å", "atoms_with_most_spin": [{"atom": "Co105", "spin": 3.23}, {"atom": "O91", "spin": 0.57, "from_the_added_atom_angstrom": 1.7, "bonds": "Co at 1.73, La at 2.55, La at 2.75 Å"}, {"atom": "O100", "spin": 0.47, "from_the_added_atom_angstrom": 1.8, "bonds": "Co at 1.77, La at 2.54, La at 2.56, La at 2.64 Å"}, {"atom": "O104", "spin": 0.33, "from_the_added_atom_angstrom": 1.8, "bonds": "Co at 1.82, La at 2.47, La at 2.51, La at 2.65 Å"}], "other_minima": [{"uncorrected_energy_over_this_in_hse06_ev": -0.37, "unpaired_electrons": 5, "carriers": "some trapped elsewhere in the film"}, {"uncorrected_energy_over_this_in_hse06_ev": 0.38, "unpaired_electrons": 3}, {"uncorrected_energy_over_this_in_hse06_ev": 0.49, "unpaired_electrons": 1}], "unpaired_electrons_tried_in_either_method": [1, 3, 5], "starts": {"HSE06": 4, "r²SCAN": 33}, "largest_force_ev_per_angstrom": 0.011, "relaxed_positions_of_atoms_that_moved_over_0.15_angstrom": {"La1": [5.05, 6.79, 0.01], "La2": [3.26, 5.88, 3.99], "La3": [11.24, 0.89, 9.46], "La4": [10.42, 8.88, 2.74], "La5": [2.51, 3.47, 6.69], "La6": [8.27, 3.99, 10.83], "La7": [2.25, 0.14, 11.71], "La8": [8.4, 5.58, 2.02], "La9": [11.4, 1.0, 5.81], "La11": [7.53, 9.14, 0.28], "La12": [10.34, 4.53, 7.93], "La14": [5.45, 11.33, 13.31], "La15": [9.03, 0.68, 11.95], "La16": [5.6, 2.99, 1.3], "La17": [11.01, 3.58, 0.84], "La18": [8.08, 11.14, 5.16], "La21": [10.52, 10.22, 7.6], "La22": [5.44, 2.78, 4.68], "La24": [2.31, 2.63, 2.48], "La25": [2.38, 9.83, 0.1], "La26": [1.71, 9.51, 3.93], "La28": [4.24, 2.99, 10.64], "La34": [11.38, 5.67, 4.39], "La37": [1.53, 6.42, 0.84], "La38": [11.56, 12.21, 1.93], "La40": [2.46, 10.29, 7.86], "La41": [5.18, 8.92, 2.82], "O42": [1.42, 4.77, 2.5], "O43": [10.19, 1.12, 3.91], "O44": [7.42, 0.8, 4.86], "O45": [3.52, 7.15, 1.91], "O47": [0.58, 7.51, 3.28], "O49": [9.88, 9.16, 0.27], "O50": [1.45, 5.36, 5.62], "O51": [6.62, 0.85, 0.87], "O52": [1.82, 7.36, 11.41], "O54": [6.08, 2.45, 9.0], "O56": [3.58, 10.68, 2.59], "O57": [0.67, 1.59, 1.23], "O58": [7.12, 3.38, 6.23], "O59": [11.14, 8.43, 9.38], "O61": [8.2, 9.26, 7.79], "O62": [3.34, 11.41, 6.09], "O64": [1.68, 2.03, 4.83], "O65": [10.89, 6.15, 0.93], "O67": [8.67, 3.61, 0.38], "O69": [8.26, 4.95, 8.67], "O70": [12.34, 11.4, 9.15], "O72": [3.46, 2.36, 0.3], "O73": [3.89, 11.12, 11.75], "O74": [0.9, 9.36, 6.27], "O75": [3.63, 5.13, 11.71], "O76": [0.7, 9.8, 1.75], "O77": [10.29, 12.48, 6.84], "O78": [3.74, 8.19, 4.66], "O79": [7.13, 3.76, 3.03], "O81": [4.22, 4.0, 2.94], "O83": [7.56, 9.16, 10.64], "O85": [10.39, 6.4, 6.63], "O86": [9.5, -0.21, 0.97], "O87": [6.7, 10.72, 1.92], "O89": [9.49, 11.57, 9.71], "O90": [4.82, 9.17, 0.34], "O91": [1.03, 4.01, -1.41], "O92": [3.66, 4.3, 8.67], "O94": [0.7, 11.37, -0.72], "O97": [11.36, 1.15, 11.68], "O98": [3.3, 0.91, 9.75], "O99": [0.99, 5.58, 8.93], "O100": [10.77, 4.36, 10.53], "O102": [5.66, 6.36, 9.94], "O103": [4.37, 4.58, 5.76], "O104": [12.34, 2.96, 8.67], "Co105": [0.7, 3.91, 9.62]}}, {"charge": "0", "unpaired_electrons": 4, "carriers": "on or beside the defect", "lowest_of_the_charges_tried_at_fermi_levels": "above 0.63 eV and below 1.85 eV", "formation_energy_in_r2scan_ev": 5.83, "bonds_of_the_added_Co": "O at 1.76, O at 1.87, O at 1.91, O at 1.93 Å", "atoms_with_most_spin": [{"atom": "Co105", "spin": 3.06}, {"atom": "O91", "spin": 0.34, "from_the_added_atom_angstrom": 1.8, "bonds": "Co at 1.76, La at 2.42, La at 2.68, La at 3.16 Å"}, {"atom": "O104", "spin": 0.19, "from_the_added_atom_angstrom": 1.9, "bonds": "Co at 1.87, La at 2.40, La at 2.47, La at 2.60 Å"}, {"atom": "O100", "spin": 0.17, "from_the_added_atom_angstrom": 1.9, "bonds": "Co at 1.93, La at 2.39, La at 2.42, La at 2.45 Å"}], "other_minima": [{"uncorrected_energy_over_this_in_hse06_ev": 0.05, "unpaired_electrons": 4}, {"uncorrected_energy_over_this_in_hse06_ev": 0.53, "unpaired_electrons": 2}], "unpaired_electrons_tried_in_either_method": [0, 2, 4], "starts": {"HSE06": 3, "r²SCAN": 27}, "largest_force_ev_per_angstrom": 0.03, "relaxed_positions_of_atoms_that_moved_over_0.15_angstrom": {"La1": [5.1, 6.79, -0.03], "La2": [3.22, 5.87, 3.96], "La3": [11.36, 0.99, 9.48], "La4": [10.5, 8.7, 2.55], "La5": [2.5, 3.49, 6.72], "La7": [2.29, 0.06, 11.74], "La8": [8.41, 5.61, 2.06], "La9": [11.41, 1.04, 5.8], "La11": [7.54, 9.16, 0.3], "La12": [10.38, 4.55, 8.0], "La14": [5.47, 11.32, 13.34], "La15": [9.03, 0.69, 11.91], "La16": [5.64, 2.99, 1.32], "La17": [11.02, 3.45, 0.96], "La18": [7.96, 11.12, 5.03], "La21": [10.48, 10.32, 7.63], "La22": [5.42, 2.76, 4.69], "La24": [2.34, 2.6, 2.49], "La25": [2.42, 9.77, 0.14], "La26": [1.68, 9.5, 3.96], "La28": [4.31, 2.95, 10.65], "La34": [11.37, 5.67, 4.44], "La35": [5.03, 8.62, 6.59], "La37": [1.54, 6.24, 0.71], "La38": [11.57, 12.11, 1.97], "La40": [2.46, 10.31, 7.86], "La41": [5.16, 8.89, 2.82], "O42": [1.39, 4.72, 2.51], "O43": [10.14, 1.08, 3.91], "O44": [7.36, 0.84, 4.77], "O45": [3.48, 7.09, 1.84], "O46": [4.31, 1.11, 3.08], "O47": [0.56, 7.52, 3.4], "O48": [9.62, 9.66, 5.54], "O49": [9.88, 9.24, 0.16], "O50": [1.45, 5.35, 5.61], "O51": [6.64, 0.84, 0.88], "O56": [3.57, 10.67, 2.59], "O57": [0.69, 1.52, 1.27], "O58": [7.1, 3.33, 6.27], "O61": [8.17, 9.21, 7.89], "O64": [1.69, 2.03, 4.84], "O65": [10.77, 6.53, 1.14], "O67": [8.71, 3.6, 0.43], "O70": [12.41, 11.48, 9.23], "O71": [6.62, 9.26, 4.94], "O72": [3.48, 2.34, 0.3], "O73": [3.94, 11.08, 11.75], "O74": [0.87, 9.43, 6.29], "O75": [3.72, 5.09, 11.64], "O76": [0.73, 9.74, 1.76], "O77": [10.4, 12.61, 6.92], "O78": [3.71, 8.16, 4.65], "O81": [4.21, 3.99, 2.94], "O83": [7.49, 9.18, 10.7], "O85": [10.39, 6.45, 6.67], "O86": [9.53, -0.14, 0.94], "O87": [6.69, 10.73, 2.01], "O88": [8.5, 6.41, 11.45], "O89": [9.46, 11.56, 9.7], "O90": [4.84, 9.16, 0.38], "O91": [0.83, 4.36, -1.07], "O92": [3.69, 4.25, 8.69], "O94": [0.75, 11.33, -0.67], "O95": [9.57, 10.85, 2.86], "O97": [11.4, 1.18, 11.72], "O98": [3.27, 0.91, 9.76], "O99": [1.0, 5.67, 8.86], "O100": [10.67, 4.59, 10.44], "O102": [5.64, 6.41, 9.91], "O103": [4.37, 4.59, 5.77], "O104": [12.37, 3.03, 8.72], "Co105": [0.77, 3.97, 9.73]}}, {"charge": "−1", "unpaired_electrons": 3, "carriers": "on or beside the defect", "lowest_of_the_charges_tried_at_fermi_levels": "above 1.85 eV and below 3.30 eV", "formation_energy_in_r2scan_ev": 7.12, "correction_included_in_hse06_ev": 0.19, "bonds_of_the_added_Co": "O at 1.80, O at 1.83, O at 1.93 Å", "atoms_with_most_spin": [{"atom": "Co105", "spin": 2.58}, {"atom": "O91", "spin": 0.15, "from_the_added_atom_angstrom": 1.8, "bonds": "Co at 1.83, La at 2.38, La at 2.47, La at 3.05 Å"}, {"atom": "O100", "spin": 0.14, "from_the_added_atom_angstrom": 1.8, "bonds": "Co at 1.80, La at 2.43, La at 2.46, La at 2.52 Å"}, {"atom": "O97", "spin": 0.1, "from_the_added_atom_angstrom": 1.9, "bonds": "Co at 1.93, La at 2.32, La at 2.45, La at 2.54, La at 3.17 Å"}], "other_minima": [{"uncorrected_energy_over_this_in_hse06_ev": 0.15, "unpaired_electrons": 3}], "unpaired_electrons_tried_in_either_method": [1, 3], "starts": {"HSE06": 3, "r²SCAN": 28}, "largest_force_ev_per_angstrom": 0.022, "relaxed_positions_of_atoms_that_moved_over_0.15_angstrom": {"La2": [3.22, 5.86, 3.98], "La3": [11.49, 0.99, 9.41], "La4": [10.5, 8.65, 2.84], "La5": [2.5, 3.46, 6.74], "La9": [11.55, 1.39, 5.82], "La11": [7.51, 9.08, 0.3], "La13": [5.91, 4.66, 7.7], "La14": [5.47, 11.33, 13.29], "La17": [10.78, 2.57, 1.63], "La18": [7.93, 11.08, 4.95], "La21": [10.42, 10.38, 7.6], "La22": [5.39, 2.78, 4.65], "La23": [7.56, 7.25, 9.37], "La29": [0.77, 7.31, 6.99], "La31": [8.48, 7.63, 5.94], "La35": [5.01, 8.62, 6.59], "La36": [3.05, 6.24, 9.62], "La39": [8.04, 1.6, 7.86], "La41": [5.17, 8.9, 2.82], "O47": [0.4, 7.62, 3.91], "O48": [9.59, 9.62, 5.54], "O49": [9.8, 9.42, 0.09], "O50": [1.52, 5.36, 5.71], "O54": [6.13, 2.12, 9.11], "O55": [10.36, 3.53, 6.07], "O56": [3.58, 10.7, 2.55], "O58": [7.1, 3.21, 6.35], "O59": [11.21, 8.77, 9.42], "O61": [8.16, 9.18, 7.93], "O69": [8.29, 4.95, 8.73], "O70": [12.69, 11.66, 9.6], "O71": [6.6, 9.21, 4.92], "O74": [0.86, 9.65, 6.4], "O76": [0.77, 9.61, 1.94], "O77": [10.45, 12.78, 6.86], "O78": [3.71, 8.18, 4.65], "O82": [9.26, 6.83, 3.91], "O83": [7.41, 9.18, 10.72], "O85": [10.4, 6.48, 6.87], "O87": [6.71, 10.75, 2.0], "O90": [4.85, 9.08, 0.42], "O91": [0.73, 3.85, 0.04], "O92": [3.74, 4.17, 8.65], "O95": [9.6, 10.91, 2.92], "O96": [9.32, 2.15, 9.69], "O97": [11.4, 1.55, 11.65], "O98": [3.3, 0.84, 9.74], "O99": [0.81, 5.85, 8.72], "O101": [7.08, -0.49, 7.67], "O102": [5.55, 6.33, 9.96], "O103": [4.43, 4.57, 5.75], "O104": [12.24, 2.57, 7.96], "Co105": [0.09, 3.29, 11.06]}}, {"charge": "−2", "unpaired_electrons": 2, "carriers": "on or beside the defect", "lowest_of_the_charges_tried_at_fermi_levels": "above 3.30 eV", "formation_energy_in_r2scan_ev": 9.52, "correction_included_in_hse06_ev": 0.47, "bonds_of_the_added_Co": "O at 1.80, O at 1.83 Å", "atoms_with_most_spin": [{"atom": "Co105", "spin": 1.95}], "other_minima": [{"uncorrected_energy_over_this_in_hse06_ev": 0.09, "unpaired_electrons": 2}], "unpaired_electrons_tried_in_either_method": [0, 2, 4], "starts": {"HSE06": 2, "r²SCAN": 23}, "largest_force_ev_per_angstrom": 0.027, "relaxed_positions_of_atoms_that_moved_over_0.15_angstrom": {"La2": [3.23, 5.89, 3.94], "La3": [11.53, 1.11, 9.49], "La4": [10.51, 8.66, 2.88], "La5": [2.51, 3.49, 6.71], "La9": [11.55, 1.4, 5.83], "La10": [11.15, 10.48, 11.11], "La11": [7.54, 9.08, 0.29], "La12": [10.68, 4.57, 8.19], "La13": [5.92, 4.66, 7.7], "La14": [5.44, 11.35, 13.26], "La18": [7.99, 11.09, 5.05], "La21": [10.5, 10.45, 7.68], "La22": [5.4, 2.8, 4.64], "La23": [7.57, 7.24, 9.36], "La26": [1.73, 9.57, 4.1], "La28": [4.3, 2.86, 10.65], "La29": [0.78, 7.32, 6.91], "La31": [8.51, 7.64, 5.96], "La35": [5.04, 8.62, 6.57], "La36": [3.04, 6.24, 9.59], "La39": [8.04, 1.61, 7.88], "La40": [2.49, 10.36, 7.89], "La41": [5.19, 8.93, 2.79], "O47": [0.41, 7.64, 3.92], "O48": [9.65, 9.62, 5.6], "O49": [9.81, 9.43, 0.05], "O50": [1.53, 5.38, 5.66], "O54": [6.08, 2.13, 9.08], "O55": [10.37, 3.56, 6.03], "O58": [7.11, 3.22, 6.35], "O59": [11.17, 8.75, 9.43], "O61": [8.09, 9.18, 7.92], "O64": [1.85, 2.13, 4.62], "O69": [8.29, 4.92, 8.73], "O70": [12.43, 11.55, 9.25], "O71": [6.62, 9.25, 4.92], "O74": [0.88, 9.64, 6.35], "O76": [0.76, 9.63, 1.92], "O77": [10.42, 12.84, 6.9], "O78": [3.73, 8.19, 4.62], "O82": [9.25, 6.83, 3.92], "O83": [7.36, 9.13, 10.72], "O85": [10.41, 6.48, 6.85], "O86": [9.63, 0.17, 1.08], "O87": [6.67, 10.73, 1.94], "O89": [9.37, 11.55, 9.65], "O90": [4.8, 9.07, 0.4], "O91": [0.84, 3.71, 0.07], "O92": [3.74, 4.17, 8.64], "O94": [0.76, 11.22, -0.57], "O97": [11.41, 1.06, 11.75], "O98": [3.2, 0.82, 9.7], "O99": [0.82, 5.88, 8.66], "O101": [7.06, -0.46, 7.72], "O102": [5.54, 6.34, 9.94], "O103": [4.44, 4.59, 5.73], "O104": [12.25, 2.63, 7.92], "Co105": [0.26, 3.61, 11.15]}}]}